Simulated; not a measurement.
{"material": "amorphous SiO₂/largely crystalline HfO₂ with an oxide layer of 75% Dy and 25% Ta", "family": "dipole layers between amorphous silica and largely crystalline hafnia", "design": {"dopant": "Dy", "codopant": "Ta", "share": 25}, "added_cations_1e14_per_cm2": {"Dy": 5.44, "Ta": 1.81}, "method": "Learned potentials made this structure. NEP89 quenched the two films, and PET-MAD relaxed them, and then, with every mass set to 25 u, melted the middle of the stack at 5000 K, held it at 3200 K for 4.5 ps, cooled it to 1400 K in 9 ps and then to 100 K, and relaxed it. r²SCAN in our DFT code at 500 eV (PAW, Γ point, dipole correction) then relaxed it for up to 12 steps, towards 0.12 eV/Å. Atoms tagged 0 stayed where the potentials put them, and those tagged 2 moved as one body. The undoped stacks' and crystalline oxides' values were calculated beforehand in our DFT code, with the same PAW files. A threshold shift is the vacuum step of a blank, which is the same stack with a layer of HfO₂, less this stack's. The learned potential is poor for open 4f shells, so it melted Y in place of Dy, and only the DFT relaxation tells the two apart. There Dy is trivalent, with its 4f electrons held in the core, so their levels are left out of the gap.", "check_against_measurements": "This method missed its check: for six elements, differences between mean shifts were 0.32 V off, where 0.25 was allowed and predicting no change gives 0.44. That supports a large change's direction, and not its size. The other quantities are unchecked. Measured with Dy alone, in other stacks: about −0.25 V from a 1 nm cap, of which an unknown share reached the interface (Van Elshocht et al., Journal of Vacuum Science and Technology B 27, 209, 2009).", "limits": "There is no silicon channel, gate metal or fixed charge, and the layer was put at the interface by hand. The potentials have no explicit long-range electrostatics. PET-MAD's energies favour large dipoles more than r²SCAN's do, so it probably exaggerates differences between layers. The slab's free faces can set its gap. The melt's height is fixed by an assumed volume for each oxide, which the added thickness mostly repeats.", "note": "This is one small glass. Its step scatters from glass to glass by 0.6 to 1.2 V, depending on the layer, so only the mean of many is a prediction. A state's shares are as our DFT code divides it among the atoms, and another division would give other shares.", "caution": "Some of these results are doubtful; see the notes after them.", "zero_of_the_shifts": "The blank only adds HfO₂ to HfO₂, which should shift nothing, yet its vacuum step lies 0.26 ± 0.05 V from that of the stack with no layer, for an unknown cause. So the zero of these shifts is unsure by about that much, and those from the blank were mostly more negative than the measured ones.", "threshold_shift_of_all_cells_V": {"mean": -0.302, "standard_error": 0.072, "cells": 127, "mean_from_the_stack_with_no_layer": -0.039}, "r2SCAN": {"vacuum_step_hafnia_less_silica_eV": -1.774, "slab_gap_eV": 3.98, "highest_filled_state_shares": {"O": 0.94, "Si": 0.01, "Hf": 0.02, "Ta": 0.01, "Dy": 0.03}, "lowest_empty_state_shares": {"O": 0.39, "Si": 0.0, "Hf": 0.6, "Ta": 0.0, "Dy": 0.0}, "threshold_shift_V": 0.798, "largest_force_left_eV_per_angstrom": 0.221, "dopants": {"Dy": {"effective_coordination_number": 5.34, "oxygen_bond_angstrom": 2.247, "share_of_its_oxygens_on_Si": 0.25, "share_of_its_oxygens_on_Hf": 0.61}, "Ta": {"effective_coordination_number": 4.55, "oxygen_bond_angstrom": 1.918, "share_of_its_oxygens_on_Si": 0.0, "share_of_its_oxygens_on_Hf": 0.5}}, "Si_O_Si_bridges": 45, "oxygens_on_one_Si": 6, "O_O_bonds": 0}, "structure_from_the_learned_potentials": {"cell_angstrom": [10.5, 10.5, 30.0], "elements": "O O O O O O Si O Si Si Si O O O O O Si Si Si O O O O O O Si Si Si O O O Si O O O O Si O O O O Si O O O O Si Si O O Si Si O O Si O O O O O Si Si Si Si O O O Si O O O Si O O Hf O O Hf O Hf O O O Hf O Hf O O O O Hf O Hf Hf Hf Hf O O O O O O Hf O O O Hf O Hf O O O O Hf O O Hf Hf O O O Hf O O Hf O Hf O O O Hf Hf O O O Hf Hf O O O O Hf O O O O O O O O O O Ta Dy O Dy O O O O Ta Dy O Dy Dy Dy", "tags": "1011100110110100010100100110001000010111100100001000111100111110010101012111221222212211122121112112112221111211222212122112211221112212211122211111111111111111111111", "positions_angstrom": [[8.209, 2.642, 10.14], [5.072, 6.774, 6.77], [3.813, 6.112, 11.284], [7.863, 4.403, 11.976], [0.768, 8.333, 12.211], [7.881, 7.636, 6.433], [1.552, 8.604, 6.776], [5.498, 8.156, 10.811], [4.228, 5.155, 10.041], [4.148, 9.952, 6.608], [7.302, 0.176, 12.012], [3.538, 3.756, 10.515], [2.979, 3.093, 6.678], [2.667, 5.162, 16.006], [3.766, 5.393, 8.5], [9.77, 1.144, 8.865], [4.413, 2.364, 6.909], [4.674, 8.89, 11.987], [8.202, 1.289, 9.269], [5.808, 5.607, 9.903], [1.189, 4.68, 8.26], [5.832, 3.13, 6.601], [1.155, 0.298, 12.816], [2.469, 7.542, 7.64], [9.342, 5.638, 5.712], [0.839, 6.754, 11.922], [4.208, 4.796, 15.484], [9.357, 4.074, 6.159], [6.7, 7.83, 8.625], [0.802, 9.751, 7.639], [1.107, 6.463, 10.312], [0.252, 5.694, 9.12], [4.373, 0.968, 6.061], [9.897, 6.681, 8.12], [2.63, 5.498, 6.177], [7.854, 6.831, 10.842], [3.447, 0.871, 9.062], [7.266, 1.772, 12.504], [0.851, 9.95, 10.266], [5.796, 3.005, 10.859], [9.915, 6.075, 12.318], [7.42, 2.819, 6.881], [1.883, 1.278, 8.879], [4.286, 5.312, 13.927], [0.444, 3.66, 6.071], [4.423, 2.023, 8.497], [1.805, 4.212, 6.803], [0.62, 0.262, 8.879], [3.845, 1.072, 10.619], [3.784, 10.035, 8.201], [9.432, 7.019, 6.58], [6.34, 7.835, 7.047], [8.694, 1.314, 17.022], [9.59, 4.961, 9.999], [6.46, 7.095, 10.051], [1.991, 6.264, 12.99], [8.34, 2.939, 5.473], [7.462, 1.465, 7.814], [4.353, 7.788, 13.171], [3.157, 9.358, 11.598], [4.295, 2.512, 11.279], [8.78, 5.555, 11.273], [3.62, 6.341, 12.866], [3.541, 6.37, 7.226], [8.438, 3.956, 7.557], [7.556, 0.189, 10.345], [2.795, 9.296, 5.903], [7.29, 2.999, 11.408], [5.598, 9.187, 6.483], [8.496, 10.049, 12.862], [0.24, 7.899, 6.036], [1.536, 9.685, 11.725], [7.767, 3.1, 22.509], [6.658, 0.342, 15.534], [2.203, 6.668, 20.393], [3.348, 8.63, 17.53], [7.766, 10.101, 22.51], [3.928, 1.346, 23.006], [0.752, 6.64, 18.556], [1.263, 6.595, 24.101], [7.811, 1.348, 24.466], [10.295, 6.597, 22.707], [10.294, 3.097, 22.709], [7.528, 3.084, 20.382], [2.558, 4.846, 24.477], [1.263, 3.095, 24.102], [0.785, 9.793, 18.619], [5.232, 5.533, 16.478], [8.816, 1.381, 20.827], [7.81, 4.847, 24.464], [6.518, 3.094, 24.096], [7.776, 4.366, 16.056], [9.18, 4.846, 22.994], [2.194, 3.058, 20.452], [4.874, 4.787, 19.239], [7.346, 10.135, 20.486], [0.117, 1.345, 24.522], [8.592, 10.021, 18.945], [6.13, 8.324, 17.106], [5.371, 1.344, 24.527], [5.934, 10.308, 18.684], [6.078, 6.412, 18.826], [1.264, 10.094, 24.102], [0.116, 4.846, 24.523], [2.517, 6.599, 22.52], [6.019, 3.097, 18.855], [10.155, 4.809, 19.107], [8.92, 4.849, 20.842], [4.831, 1.469, 19.25], [10.293, 10.095, 22.711], [3.622, 8.436, 20.62], [3.678, 1.466, 20.894], [5.041, 10.095, 22.714], [6.517, 6.594, 24.095], [2.558, 1.349, 24.478], [5.37, 8.344, 24.527], [4.944, 8.188, 18.756], [9.181, 1.346, 22.994], [0.921, 3.158, 18.874], [2.516, 3.1, 22.519], [7.768, 6.599, 22.509], [7.469, 6.555, 20.439], [8.79, 3.29, 18.785], [2.558, 8.348, 24.476], [3.93, 8.345, 23.004], [1.057, 1.271, 16.812], [9.86, 8.3, 18.924], [5.37, 4.845, 24.527], [7.81, 8.347, 24.464], [1.267, 8.923, 15.946], [2.127, 10.034, 20.343], [7.395, 9.961, 17.078], [0.116, 8.344, 24.524], [5.042, 3.095, 22.714], [1.024, 8.286, 20.555], [6.518, 10.094, 24.096], [9.181, 8.345, 22.994], [1.137, 1.269, 20.595], [8.87, 8.224, 20.768], [8.805, 8.403, 17.011], [5.042, 6.594, 22.712], [3.928, 4.845, 23.006], [2.516, 10.101, 22.52], [1.117, 4.937, 20.572], [6.296, 1.364, 20.692], [3.159, 0.341, 18.679], [3.664, 4.791, 20.867], [4.191, 2.332, 12.845], [5.756, 10.091, 12.437], [6.337, 8.346, 20.391], [8.689, 6.39, 18.769], [3.451, 0.432, 15.731], [9.054, 3.074, 16.26], [2.085, 7.041, 16.856], [3.504, 6.409, 18.803], [10.092, 1.285, 18.891], [6.349, 4.813, 20.697], [4.192, 3.178, 15.69], [9.642, 2.399, 14.648], [10.474, 4.208, 16.875], [2.239, 10.221, 16.902], [7.249, 6.419, 16.899], [3.492, 3.177, 18.767], [2.098, 3.176, 16.913], [10.033, 0.31, 14.135], [5.006, 1.394, 14.57]]}, "structure_after_r2SCAN": {"cell_angstrom": [10.5, 10.5, 30.0], "elements": "O O O O O O Si O Si Si Si O O O O O Si Si Si O O O O O O Si Si Si O O O Si O O O O Si O O O O Si O O O O Si Si O O Si Si O O Si O O O O O Si Si Si Si O O O Si O O O Si O O Hf O O Hf O Hf O O O Hf O Hf O O O O Hf O Hf Hf Hf Hf O O O O O O Hf O O O Hf O Hf O O O O Hf O O Hf Hf O O O Hf O O Hf O Hf O O O Hf Hf O O O Hf Hf O O O O Hf O O O O O O O O O O Ta Dy O Dy O O O O Ta Dy O Dy Dy Dy", "tags": "1011100110110100010100100110001000010111100100001000111100111110010101012111221222212211122121112112112221111211222212122112211221112212211122211111111111111111111111", "positions_angstrom": [[8.227, 2.622, 10.16], [5.072, 6.774, 6.77], [3.727, 6.107, 11.218], [7.83, 4.377, 11.963], [0.686, 8.319, 12.18], [7.881, 7.636, 6.433], [1.552, 8.604, 6.776], [5.48, 8.1, 10.778], [4.227, 5.152, 10.01], [4.148, 9.952, 6.608], [7.226, 0.132, 11.948], [3.493, 3.758, 10.379], [2.979, 3.093, 6.678], [2.352, 4.809, 15.482], [3.766, 5.393, 8.5], [9.77, 1.144, 8.865], [4.413, 2.364, 6.909], [4.619, 8.817, 11.923], [8.202, 1.289, 9.269], [5.807, 5.591, 9.91], [1.189, 4.68, 8.26], [5.832, 3.13, 6.601], [1.125, 0.277, 12.778], [2.469, 7.542, 7.64], [9.342, 5.638, 5.712], [0.797, 6.75, 11.911], [3.898, 4.355, 15.136], [9.357, 4.074, 6.159], [6.7, 7.83, 8.625], [0.802, 9.751, 7.639], [1.094, 6.455, 10.318], [0.252, 5.694, 9.12], [4.373, 0.968, 6.061], [9.897, 6.681, 8.12], [2.63, 5.498, 6.177], [7.858, 6.805, 10.84], [3.447, 0.871, 9.062], [7.146, 1.719, 12.441], [0.838, 9.914, 10.236], [5.788, 3.027, 10.748], [9.9, 6.029, 12.334], [7.42, 2.819, 6.881], [1.883, 1.278, 8.879], [4.27, 5.18, 13.764], [0.444, 3.66, 6.071], [4.423, 2.023, 8.497], [1.805, 4.212, 6.803], [0.62, 0.262, 8.879], [3.853, 1.056, 10.611], [3.784, 10.035, 8.201], [9.432, 7.019, 6.58], [6.34, 7.835, 7.047], [8.494, 0.87, 16.219], [9.593, 4.947, 9.993], [6.474, 7.068, 10.035], [1.962, 6.297, 13.014], [8.34, 2.939, 5.473], [7.462, 1.465, 7.814], [4.36, 7.714, 13.126], [3.104, 9.289, 11.571], [4.274, 2.561, 11.144], [8.768, 5.513, 11.265], [3.597, 6.294, 12.8], [3.541, 6.37, 7.226], [8.438, 3.956, 7.557], [7.509, 0.175, 10.291], [2.795, 9.296, 5.903], [7.252, 2.974, 11.387], [5.598, 9.187, 6.483], [8.36, 9.913, 12.783], [0.24, 7.899, 6.036], [1.484, 9.662, 11.705], [7.361, 2.707, 21.782], [6.26, 0.089, 15.06], [1.834, 6.268, 19.665], [2.851, 8.079, 16.738], [7.361, 9.708, 21.783], [3.522, 0.953, 22.28], [0.366, 6.287, 17.863], [0.857, 6.202, 23.375], [7.405, 0.955, 23.74], [9.889, 6.204, 21.981], [9.888, 2.704, 21.983], [7.135, 2.692, 19.644], [2.152, 4.453, 23.751], [0.858, 2.702, 23.375], [0.395, 9.402, 17.922], [4.884, 4.851, 16.304], [8.43, 1.011, 20.09], [7.404, 4.455, 23.738], [6.112, 2.702, 23.369], [7.369, 4.035, 15.335], [8.775, 4.453, 22.267], [1.822, 2.682, 19.73], [4.517, 4.397, 18.428], [6.93, 9.742, 19.773], [-0.289, 0.953, 23.795], [8.206, 9.64, 18.243], [5.717, 7.916, 16.391], [4.965, 0.952, 23.8], [5.564, 9.905, 17.993], [5.712, 6.102, 18.18], [0.858, 9.702, 23.375], [-0.29, 4.454, 23.797], [2.111, 6.206, 21.793], [5.651, 2.653, 18.135], [9.778, 4.446, 18.405], [8.525, 4.416, 20.116], [4.452, 1.067, 18.548], [9.887, 9.702, 21.984], [3.222, 8.056, 19.913], [3.282, 1.066, 20.176], [4.636, 9.703, 21.988], [6.111, 6.202, 23.368], [2.152, 0.956, 23.752], [4.964, 7.952, 23.8], [4.5, 7.772, 18.049], [8.775, 0.953, 22.268], [0.502, 2.75, 18.174], [2.11, 2.707, 21.792], [7.362, 6.207, 21.782], [7.055, 6.176, 19.738], [8.394, 2.896, 17.976], [2.152, 7.955, 23.749], [3.524, 7.952, 22.278], [0.739, 0.852, 16.089], [9.478, 7.916, 18.261], [4.964, 4.452, 23.8], [7.404, 7.954, 23.737], [0.747, 8.685, 15.213], [1.729, 9.628, 19.66], [7.022, 9.531, 16.43], [-0.29, 7.952, 23.797], [4.636, 2.703, 21.988], [0.623, 7.893, 19.871], [6.112, 9.702, 23.37], [8.775, 7.953, 22.267], [0.76, 0.871, 19.871], [8.466, 7.849, 20.068], [8.434, 7.953, 16.356], [4.636, 6.202, 21.986], [3.522, 4.452, 22.279], [2.11, 9.709, 21.793], [0.728, 4.553, 19.846], [5.898, 0.973, 19.999], [2.832, -0.181, 17.996], [3.269, 4.38, 20.13], [4.099, 2.53, 12.69], [5.637, 10.078, 12.317], [5.921, 7.977, 19.712], [8.302, 5.999, 18.09], [3.158, -0.088, 15.09], [8.675, 2.81, 15.706], [1.421, 6.676, 15.97], [3.153, 6.04, 18.147], [9.714, 0.871, 18.2], [5.971, 4.411, 19.928], [3.748, 2.746, 15.282], [9.55, 2.274, 14.189], [10.074, 4.044, 16.274], [1.913, 9.788, 16.242], [6.916, 6.062, 16.264], [3.084, 2.74, 18.052], [1.631, 2.824, 16.237], [9.955, 0.091, 14.106], [4.658, 1.072, 14.114]]}, "notes_on_the_results": {"known_limit": "Where our DFT code holds a lanthanide's 4f shell in the core, it uses pslibrary's PAW files with an added f projector. That projector was set by agreement with VASP, so a repeat in VASP isn't wholly independent. "}, "run_times": ["melt and quench of 2 cells with the learned potential PET-MAD, 64 runs (166 atoms): 2,088 to 6,981 s each on 4 vCPUs (AMD EPYC, Intel Xeon).", "r²SCAN relaxation in our DFT code, 127 runs (166 atoms): 126 to 1,321 s each on 16 vCPUs (AMD EPYC, Intel Xeon).", "HSE06 single point in our DFT code, 4 runs (166 atoms): 553 to 970 s each on 16 vCPUs (AMD EPYC, Intel Xeon)."]}